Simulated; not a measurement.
{"material": "amorphous Ga₃₀In₁₀Te₆₀", "nominal_atomic_percent": {"Ga": 30.0, "In": 10.0, "Te": 60.0}, "how_its_cells_were_made": "A learned potential (a NEP) cooled 6 melts of about 100 atoms (starting temperature 1200 K) at 0.7 K/ps, under 0.3 GPa, and another, PET-MAD, annealed them. VASP, in r²SCAN+rVV10 without spin, then relaxed each glass's atoms and volume at 0 K. The melts were cooled under a load, which was chosen to bring six trial glasses near their measured densities. So fast a quench leaves more disorder than a real glass has, and the composition may really crystallise or unmix.", "cell": "Number 2 of 6. One cell's values scatter about the glass's.", "atoms_in_the_cell": {"Ga": 30, "In": 10, "Te": 60}, "structure": {"method": "A learned potential's quench, last relaxed in r²SCAN+rVV10 by our DFT code.", "cubic_cell_side_angstrom": 14.844, "positions_angstrom": {"Ga": [[6.71, 3.78, 2.27], [12.72, 4.38, 1.74], [13.31, 9.52, 12.59], [3.56, 1.77, 6.74], [5.59, 12.08, 5.18], [0.31, 1.12, 0.82], [4.92, 12.65, 12.11], [11.81, 3.16, 10.74], [8.83, 5.7, 10.15], [1.19, 9.98, 2.7], [3.69, 2.48, 14.09], [5.66, 6.76, 9.91], [1.12, 0.99, 4.63], [8.04, 12.38, 13.63], [12.08, 0.77, 3.77], [11.32, 11.49, 8.55], [6.49, 4.29, 12.02], [12.29, 7.15, 9.48], [12.13, 0.4, 7.82], [5.99, 10.46, 0.89], [10.13, 9.09, 6.0], [5.22, 5.13, 5.92], [1.11, 9.81, 6.24], [3.6, 9.93, 9.12], [13.7, 7.9, 0.43], [14.63, 3.06, 13.08], [9.65, 14.32, 10.63], [14.01, 12.6, 14.6], [9.13, 13.51, 6.17], [9.75, 1.14, 14.67]], "In": [[1.77, 10.18, 13.18], [2.79, 3.82, 3.23], [5.81, 7.84, 3.16], [8.01, 13.59, 2.51], [10.1, 6.73, 2.97], [3.15, 13.32, 8.36], [0.06, 3.53, 7.92], [7.47, 7.79, 12.79], [3.87, 1.59, 10.64], [13.37, 8.03, 4.33]], "Te": [[2.26, 3.55, 12.06], [8.96, 11.12, 7.28], [6.85, 3.4, 4.85], [7.68, 6.2, 1.65], [0.39, 3.49, 4.58], [3.68, 7.48, 8.41], [7.4, 12.67, 11.09], [11.27, 8.33, 11.56], [10.9, 9.38, 3.49], [4.96, 6.43, 12.5], [3.35, 4.18, 7.56], [1.23, 10.94, 8.58], [4.28, 10.05, 11.73], [3.17, 9.79, 4.55], [12.49, 10.17, 0.21], [5.63, 12.91, 14.74], [9.04, 6.7, 5.93], [0.44, 7.68, 13.08], [9.68, 1.82, 11.98], [5.37, 11.52, 7.87], [14.4, 14.51, 2.94], [7.91, 8.22, 9.98], [10.66, 13.42, 4.03], [1.78, 11.62, 0.76], [10.97, 2.42, 1.92], [14.28, 10.87, 4.51], [13.06, 12.92, 7.28], [10.99, 12.16, 11.06], [7.03, 10.56, 3.42], [8.35, 9.8, 14.55], [5.3, 0.69, 8.36], [0.56, 7.43, 2.36], [1.25, 0.44, 7.26], [5.86, 1.82, 12.7], [11.6, 6.31, 0.36], [0.49, 7.21, 6.49], [10.21, 13.4, 14.7], [2.73, 13.87, 11.26], [13.08, 4.88, 12.15], [13.36, 1.28, 9.93], [4.26, 8.62, 0.84], [4.36, 4.39, 0.95], [10.92, 4.88, 8.8], [3.23, 12.6, 4.31], [8.87, 5.25, 12.8], [0.02, 6.76, 9.27], [14.59, 11.68, 11.86], [6.7, 4.36, 9.33], [13.74, 0.65, 13.55], [6.41, 7.46, 6.53], [9.48, 0.45, 8.18], [12.2, 2.19, 5.94], [12.21, 5.32, 4.22], [2.8, 0.42, 0.47], [7.42, 1.48, 1.12], [0.3, 3.81, 0.84], [3.6, 6.36, 4.25], [12.21, 9.11, 7.65], [6.82, 14.35, 5.35], [3.75, 1.2, 4.14]]}}, "density": {"method": "The volume that VASP's r²SCAN+rVV10 gave after the learned potential's quench.", "known_error": "It was about 4% under the measured density in 32 chalcogenide glasses and films.", "g_per_cm3": 5.53}, "thermal_conductivity": {"method": "Calculated by the harmonic theory of Allen and Feldman, in r²SCAN+rVV10 without spin, by our plane-wave PAW DFT code. That relaxed the cell's atoms again at its volume, to 0.003 eV/Å, and found its force constants by perturbation theory, at 420 eV and Γ. They were interpolated to 4×4×4 wavevectors. The long-ranged forces of the Born charges are left out in this cell, where the filled and empty levels at that k-point, which may be a defect's, lie within 0.5 eV, and the levels there are smeared by 0.05 eV. A mode's diffusivity sums its couplings to the others by the heat flux, and we gave that sum's delta function a Gaussian's standard deviation of 0.34 meV, which is four spacings of the lower half of the modes. The modes have Bose–Einstein statistics, and the structure is frozen at every temperature. Anharmonicity, the long free paths of sound waves, any electrons' heat and a film's interfaces are left out.", "known_error": "It usually reads low, and it failed its check on changes. For about 35 chalcogenide glasses and films at room temperature, it gave a median of about 0.75 of the measured value, and 0.6 to 1.15 for eight in ten. Most bulk selenides read about 0.7, as did Ge₂Sb₂Te₅, the best-measured film, while one laboratory's films and two Te-rich glasses mostly read high. It followed the changes among bulk Ge–Ga–Se glasses, but among like tellurides it did worse than assuming none. Other temperatures are unchecked, and many such glasses soften or crystallise below 600 K.", "at_300_k_w_per_m_k": 0.155, "along_x_y_and_z_at_300_k_w_per_m_k": [0.146, 0.158, 0.162], "by_temperature_w_per_m_k": {"100 K": 0.144, "150 K": 0.151, "200 K": 0.153, "250 K": 0.155, "300 K": 0.155, "400 K": 0.156, "500 K": 0.156, "600 K": 0.156}, "notes_on_the_results": {"cautions": ["Its response to a field was very uneven, or off by over 10% by the program's estimate, so it was run again without the field."]}}, "run_times": ["r²SCAN+rVV10 relaxation, perturbation theory with a field and Allen–Feldman sums in our DFT code (100 atoms): 4,632 s on 16 vCPUs (AMD EPYC).", "r²SCAN+rVV10 relaxation, perturbation theory and Allen–Feldman sums in our DFT code (100 atoms): 3,614 s on 16 vCPUs (AMD EPYC)."]}